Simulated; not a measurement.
{"formula": "PdTeSe", "space_group": "P2_1/m", "property": "relaxed structure and formation energy", "method": {"name": "r²SCAN", "program": "dft", "known_error": "On layered and molecular crystals in our tests, it missed measured formation enthalpies by 0.09 eV per atom on average, and without dispersion forces made volumes 4% too large. Its competing phases and elements may have used any of our builds. Put on one zero, their energies agreed within 0.13 meV per atom in nine of ten, but about one magnetic run in fifty ended in another state."}, "notes": ["A learned potential took the relaxation's first steps, and DFT finished it. No distortion of lower symmetry was looked for, except any that an order of spins or orbitals brings, so the crystal may be unstable against one.", "The values with spin–orbit coupling rest on a further run, with no atom moved. All the others leave it out.", "The hull is built from a list of measured and predicted phases of these elements, in the same method. Most of those were relaxed by a learned potential and then loosely by DFT, which in a few left the potential's cell as it was.", "In our tests the cohesive energies of 22 transition metals missed by 0.4 eV per atom on average, and a compound carries its elements' errors in proportion.", "The states at the Fermi level are averaged over about 0.1 eV."], "structure": {"cell": {"a": 5.112, "b": 3.911, "c": 6.841, "beta": 93.89}, "sites": [["Pd", "2e", 0.0032, 0.25, 0.2407], ["Te", "2e", 0.2666, 0.25, 0.6045], ["Se", "2e", 0.7427, 0.25, 0.8988]], "relaxed_in": "r²SCAN", "before_relaxation": {"source": "a calculated one from the Alexandria database", "space_group": "P2_1/m", "cell": {"a": 5.063, "b": 3.955, "c": 6.9, "beta": 93.82}, "sites": [["Pd", "2e", 0.0044, 0.25, 0.2404], ["Te", "2e", 0.269, 0.25, 0.6047], ["Se", "2e", 0.74, 0.25, 0.8994]]}}, "values": {"formation_energy_eV_per_atom": -0.314, "energy_above_hull_meV_per_atom": 15, "cohesive_energy_eV_per_atom": 3.28, "band_gap_eV": 0.0, "states_at_fermi_level_per_eV_per_atom": 0.4, "unenhanced_sommerfeld_coefficient_mJ_per_K2_per_mol_of_atoms": 0.95, "density_g_per_cm3": 7.62, "volume_Å3_per_atom": 22.74, "magnetic_order": "none", "formation_energy_with_spin_orbit_eV_per_atom": -0.311, "band_gap_with_spin_orbit_eV": 0.0, "states_at_fermi_level_with_spin_orbit_per_eV_per_atom": 0.41, "dimensions_of_bonding": 2, "is_polar": false, "nearest_neighbours_Å": {"Pd–Se": 2.57, "Pd–Te": 2.65}, "neighbours": {"Pd": "3 Se (2 at 2.57 and 1 at 2.61 Å) and 3 Te (2 at 2.65 and 1 at 2.75 Å) [PdSe₃Te₃ octahedron, angles 83 to 99°]", "Te": "3 Pd (2 at 2.65 and 1 at 2.75 Å) and 1 Se at 3.05 Å", "Se": "3 Pd (2 at 2.57 and 1 at 2.61 Å) and 1 Te at 3.05 Å"}, "shortest_distances_of_other_pairs_Å": {"Pd–Pd": 3.83}, "lowest_mixture_of_other_formulas": [{"formula": "PdSe2", "space_group": "Pbca", "share_of_atoms": 0.5, "formation_energy_eV_per_atom": -0.325, "structure_is_from": "the Materials Project"}, {"formula": "PdTe2", "space_group": "P-3m1", "share_of_atoms": 0.5, "formation_energy_eV_per_atom": -0.334, "structure_is_from": "the Materials Project"}], "energy_above_that_mixture_meV_per_atom": 15}, "notes_on_the_results": {"notes": ["Through its 3 Te and 3 Se, Pd shares edges with 6 Pd.", "The strongest bonds, judged by their lengths, form layers, and the shortest contact between those is Te–Se at 3.05 Å.", "The formation energy is relative to fcc Pd (ferromagnetic in r²SCAN, unlike the real metal; the moments lower that metal by about 10 meV per Pd atom), trigonal Te and trigonal Se.", "Another structure of this formula, one from the Materials Project in space group P3m1, lies 8 meV per atom below the crystal. That structure has a formation energy of −0.323 eV per atom and 22.5 Å³ per atom, and is listed with 3 atoms in its primitive cell. On its own mesh of k-points, that structure's gap is zero in r²SCAN.", "No lower state came from starting with parallel spins."]}, "run_times": {"relaxation_and_ground_state": ["The learned potential PET-MAD, first guess at the structure, which DFT may not use (6 atoms): 12 s on 4 vCPUs (AMD EPYC).", "r²SCAN single point, 4 runs (6 atoms): from 9 s (72 k-points, spin-polarised) to 16 s (240 k-points, spin-polarised, light settings) on 4 vCPUs (AMD EPYC), summing to 47 s.", "r²SCAN relaxation, 2 runs (6 atoms, 9 steps): 17 s (280 k-points) and 25 s (672 k-points) on 16 vCPUs (AMD EPYC).", "r²SCAN single point with band energies (6 atoms, 320 k-points, bands at 452 k-points): 9 s on 16 vCPUs (Intel Xeon).", "r²SCAN single point with density of states (6 atoms, 144 k-points, 1,152-point k-mesh for the density of states): 8 s on 16 vCPUs (AMD EPYC).", "r²SCAN+SOC single point with density of states (6 atoms, 144 k-points, 1,152-point k-mesh for the density of states): 26 s on 16 vCPUs (AMD EPYC).", "Together these used 27 vCPU-minutes."]}}